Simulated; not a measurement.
{"formula": "YTiSb", "space_group": "P4/nmm", "property": "Bader charges", "method": {"name": "r²SCAN, with Bader's analysis of the density", "program": "our DFT code", "known_error": "In our tests on over 100 crystals, our DFT code's and VASP's mean charges of an element differed by 0.01 e in the median, and by about 0.3 e at most, in perchlorates, where our DFT code's match a calculation with all the electrons."}, "notes": ["A Bader charge is not an oxidation state: in a salt it's usually smaller, and in an alloy it also counts how the atoms share the space.", "Our own script averages the atoms' charges, and gives any maximum of the density on a bond between two like atoms of a non-metal or metalloid to those atoms.", "Electrons between the atoms, as in an electride, count as an atom's unless the density has a maximum there.", "The values leave out spin–orbit coupling.", "The remaining notes are on the crystal's structure and ground state.", "r²SCAN can give a metal moments that are too large, or that the real one lacks, and can choose the wrong order."], "caution": "The crystal's structure or ground state is in some doubt; see the notes after the results.", "structure": {"origin_choice": 2, "cell": {"a": 4.192, "c": 8}, "sites": [["Y", "2c", 0.25, 0.25, 0.3534], ["Ti", "2a", 0.75, 0.25, 0], ["Sb", "2c", 0.25, 0.25, 0.751]], "relaxed_in": "r²SCAN", "starting_structure": "a calculated one from the Alexandria database"}, "values": {"mean_charges_e": {"Y": 1.44, "Ti": 0.71, "Sb": -2.15}, "mean_basin_volumes_Å3": {"Y": 17.9, "Ti": 15.7, "Sb": 36.7}}, "ground_state": {"method": "r²SCAN", "program": "our DFT code", "energy_above_hull_meV_per_atom": 52, "magnetic_order": "antiferromagnetic"}, "notes_on_the_results": {"notes": ["The remaining notes are on the crystal's structure and ground state.", "In its magnetic order, a distortion shifts atoms by up to 0.03 Å, which is averaged out in the structure that is given."]}, "run_times": {"this_property": ["Our DFT code, r²SCAN single point with Bader charges (24 atoms, 216 k-points, spin-polarised): 1.8 min on 16 vCPUs (AMD EPYC)."]}}